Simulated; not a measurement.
{"formula": "Ba3Pt2ZrO9", "space_group": "P6_3/mmc", "property": "Seebeck coefficient against doping and temperature", "of": {"carriers": "holes"}, "method": {"name": "Boltzmann equation at a constant relaxation time, on HSE06's bands with spin–orbit coupling, as our own script fitted them to its levels and r²SCAN's", "program": "The DFT code and BoltzTraP2 26.3.1", "known_error": "In our only tests with gaps over 1 eV in r²SCAN, on three oxides and TiCoSb, whose gaps reach 2.2 eV, it fell short of all 14 measured coefficients, typically by a third. Our checks add no k-points between the lines that a note describes, so a value can occasionally be off by several times what they show, above all where many bands cross near an edge, as in a supercell."}, "notes": ["Each mass is that of one parabolic band with as many holes and the same conductivity or Seebeck coefficient.", "The values without an axis are for grains of all orientations side by side.", "While one sign of carrier conducts, the coefficient depends on how the relaxation time changes with energy, and not on its length. The second set of values has scattering in proportion to the density of states, which in doped crystals missed measurements by more, nearly always falling short, and sometimes had the wrong sign.", "The highest power factor is sought among the dopings of 10¹⁷ to 10²¹ per cm³ that give the coefficient the carriers' own sign, and leave the Fermi level within 0.5 eV of the gap.", "Doping only moves the Fermi level in the static crystal's bands, which is crude at 10²¹ per cm³. Phonon drag and polarons are left out, and whether the crystal can be so doped or so heated isn't calculated.", "The remaining notes are on the crystal's structure and ground state.", "In our tests on compounds of Rh, Ir, Pd, Pt or Au with oxygen or a halogen, the gap in r²SCAN was typically 30 to 50% narrower than HSE06's, which may itself be too wide.", "With spin–orbit coupling a gap in r²SCAN is usually too narrow, so it needn't be nearer the real one than the gap without."], "caution": "The crystal's structure or ground state is in some doubt; see the notes after the results.", "values": {"net_doping_per_cm3": [1e+18, 1e+19, 1e+20, 1e+21], "seebeck_coefficient_microvolt_per_K": {"300 K": [725, 527, 330, 138], "600 K": [780, 581, 383, 183], "900 K": [800, 602, 403, 201]}, "seebeck_coefficient_with_scattering_by_density_of_states_microvolt_per_K": {"300 K": [692, 493, 298, 127], "600 K": [786, 588, 391, 202], "900 K": [826, 628, 430, 234]}, "seebeck_coefficient_by_axis_microvolt_per_K": {"a": {"300 K": [695, 497, 298, 102], "600 K": [749, 550, 352, 154], "900 K": [780, 582, 383, 185]}, "c": {"300 K": [null, null, null, null], "600 K": [null, null, null, null], "900 K": [null, null, null, null]}}, "conductivity_over_relaxation_time_1e18_per_ohm_m_s": {"300 K": [0.0074, 0.073, null, null], "600 K": [null, null, null, null], "900 K": [null, null, null, null]}, "conductivity_over_relaxation_time_by_axis_1e18_per_ohm_m_s": {"a": {"300 K": [0.0042, 0.042, 0.41, 3.1], "600 K": [0.0025, 0.025, 0.25, 2.1], "900 K": [0.0019, 0.019, 0.18, 1.6]}, "c": {"300 K": [null, null, null, null], "600 K": [null, null, null, null], "900 K": [null, null, null, null]}}, "fermi_level_below_the_valence_band_top_eV": {"300 K": [-0.16, -0.1, -0.04, 0.04], "600 K": [-0.37, -0.25, -0.13, 0.0], "900 K": [-0.59, -0.42, -0.24, -0.04]}, "conductivity_mass_in_electron_masses": {"300 K": [3.8, 3.8, null, null], "600 K": [null, null, null, null], "900 K": [null, null, null, null]}, "seebeck_mass_in_electron_masses": {"300 K": [6.0, 6.0, 6.0, 5.4], "600 K": [4.6, 4.6, 4.5, 4.1], "900 K": [3.6, 3.6, 3.5, 3.2]}, "highest_power_factor_over_relaxation_time_1e10_W_per_m_K2_s": {"300 K": null, "600 K": null, "900 K": null}, "doping_at_that_power_factor_per_cm3": {"300 K": null, "600 K": null, "900 K": null}, "seebeck_coefficient_at_that_power_factor_microvolt_per_K": {"300 K": null, "600 K": null, "900 K": null}, "gap_of_these_bands_eV": 3.51}, "structure": {"cell": {"a": 5.809, "c": 14.701}, "sites": [["Ba", "2b", 0, 0, 0.25], ["Ba", "4f", "1/3", "2/3", 0.0907], ["Pt", "4f", "1/3", "2/3", 0.6575], ["Zr", "2a", 0, 0, 0], ["O", "6h", 0.516, 0.032, 0.25], ["O", "12k", 0.1686, 0.3372, 0.5805]], "relaxed_in": "r²SCAN", "starting_structure": "a guess, made by putting other elements into another crystal's structure, and relaxing or resizing it with learned potentials"}, "ground_state": {"method": "r²SCAN", "program": "dft", "energy_above_hull_meV_per_atom": 0, "magnetic_order": "none"}, "notes_on_the_results": {"notes": ["The bands are r²SCAN's, corrected by a fit to HSE06's own levels at 24 k-points. Near the edges the fit misses a point that is left out of it by about 5 meV, on average.", "The bands have a gap of 3.51 eV, against a gap of 2.23 eV in r²SCAN with spin–orbit coupling.", "The sums count the calculated bands' states within 1.2 eV of the band edges, with BoltzTraP2's limit on the Fermi function's argument (fd._FD_XMAX) set to 60. For the second set, our script finds the mean squared velocity at each energy in bins of 0.005 meV, on up to eight randomly shifted k-meshes.", "BoltzTraP2 interpolated the bands from 63 k-points that symmetry leaves distinct, and misses further points near the edges by about 2 meV. The crystal's lattice planes lie up to 14.7 Å apart, so each k-point near a band edge was put on a line of 12 across the zone, at right angles to those planes. As a check, the sums were repeated with lines of half as many, and with a Fourier series that is smoother from one line to the next, each time with other random shifts. That changes the given tables of Seebeck coefficients and conductivities by 5% or less, with a coefficient's size taken as at least 86 μV/K and at most 500. Any that it changes by over 5%, or doesn't give, is null, as is an axis's coefficient wherever its conductivity is. So is any mass or power factor that rests on one, or itself changes by over 10%, or whose best doping isn't settled.", "The remaining notes are on the crystal's structure and ground state.", "The ground state's band edges weren't searched for again with spin–orbit coupling, so its gap with that may be too wide."]}, "run_times": {"this_property": ["r²SCAN+SOC single point with band energies, 3 runs (30 atoms, 32 k-points): from 32 s (bands at 6 k-points) to 72 s (bands at 39 k-points) on 16 vCPUs (Intel Xeon), summing to 2.6 min.", "Gaussian-process model of a hybrid's correction to the bands, 2 runs: 1 to 2 s each on 4 vCPUs.", "HSE06+SOC single point with band energies, 3 runs (30 atoms, 18 k-points, bands at 6 k-points, light settings): 5.4 to 7.9 min each on 16 vCPUs (Intel Xeon), summing to 20 min.", "r²SCAN+SOC single point with band energies (30 atoms, 32 k-points, bands at 50 k-points): 2.4 min on 16 vCPUs (Intel Xeon).", "BoltzTraP2, band interpolation and Boltzmann transport, 3 runs (30 atoms, 18 bands): from 8 s (36 irreducible k-points) to 11 s (63 irreducible k-points) on 4 vCPUs (AMD EPYC), summing to 30 s.", "Together these used 6.8 vCPU-hours."]}}